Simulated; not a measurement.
{"formula": "Mg4Ag5Ga2", "space_group": "C2/m", "property": "orbital make-up of the electronic states", "method": {"name": "r²SCAN, with Löwdin's projections of the states", "program": "our DFT code", "known_error": "In our tests on 61 crystals, our DFT code and VASP agreed within 0.05 eV on a centre and 1 point on a share nine times in ten, but another choice of orbitals often changes a share by 10 to 60% of itself, and typically moves a centre by 0.1 eV, or by 0.3 for an early metal's d and 0.7 for a metal's p."}, "notes": ["Our DFT code projects the states on free atoms' orbitals, made orthogonal by Löwdin's method, and our own script averages over energy, so counts and shares are approximate.", "A shell's centre is the mean energy of the middle 80% of its filled states, over all its element's atoms, and its marks are the means around their 10% and 90% points. Its count includes its share of the bonds, so a formally empty shell has one too.", "Energies are from the Fermi level, and states are counted down to −12 eV, or −17 for Ga 4s and Ga 4p. A shell may have gaps between its marks, so its centre is a mean and needn't be a level. Weight in a distant band can pull a mark far out, and the centre too.", "Densities of states are of both spins, and are converged to about 5%, except beside narrow peaks and in dips. Those at the Fermi level are averaged over about 0.1 eV, so beside a steep edge they take in its tail."], "caution": "Some of these results are doubtful; see the notes after them.", "structure": {"cell": {"a": 10.101, "b": 4.674, "c": 8.309, "beta": 91.05}, "sites": [["Mg", "4i", 0.1651, 0, 0.2746], ["Mg", "4i", 0.4585, 0, 0.185], ["Ag", "2a", 0, 0, 0], ["Ag", "4i", 0.2774, 0, 0.9118], ["Ag", "4i", 0.3613, 0, 0.5253], ["Ga", "4i", 0.1141, 0, 0.6429]], "relaxed_in": "r²SCAN", "starting_structure": "a calculated one from the Alexandria database"}, "values": {"filled_shells": {"Ag 4d": {"electrons_per_atom": 9.8, "centre_eV": -5.48, "lower_mark_eV": -6.3, "upper_mark_eV": -4.4}, "Ga 4s": {"electrons_per_atom": 1.6, "centre_eV": -6.37, "lower_mark_eV": -8.8, "upper_mark_eV": -1.7}, "Ga 4p": {"electrons_per_atom": 3.1, "centre_eV": -3.1, "lower_mark_eV": -6.5, "upper_mark_eV": -0.6}}, "states_at_the_fermi_level_per_eV_per_atom": 0.25, "mean_states_per_eV_per_atom_in_ranges_from_the_fermi_level": {"−1.5 to 0 eV": 0.27, "−0.3 to 0 eV": 0.27, "0 to 0.3 eV": 0.26, "0 to 1.5 eV": 0.27}, "shares_at_the_fermi_level_percent": {"Ga 4p": 34, "Ag 4d": 7, "Ga 4s": 6, "the rest": 53}, "states_at_the_fermi_level_per_eV_per_atom_of_its_element": {"Ag 4d": 0.037, "Ga 4s": 0.084, "Ga 4p": 0.47}}, "ground_state": {"method": "r²SCAN", "program": "our DFT code", "energy_above_hull_meV_per_atom": 46, "magnetic_order": "none"}, "notes_on_the_results": {"notes": ["Within 1.5 eV of the Fermi level the density of states, per eV and atom and averaged over about 0.1 eV, is highest (0.31) at the lower end of that range. Within 1.5 eV of the Fermi level it is lowest (0.25) at the Fermi level.", "The rest of the states lies in shells that aren't named, such as most elements' outer s, or in no orbital, as between the atoms. At the Fermi level it is so large that the named shells are a poor description. Most metals' empty p shells aren't projected on, so their neighbours' counts and shares take in part of that weight."]}, "run_times": {"this_property": ["Our DFT code, r²SCAN single point with density of states (11 atoms, 405 k-points, 2,048-point k-mesh for the density of states): 49 s on 16 vCPUs (AMD EPYC)."]}}